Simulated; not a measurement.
{"formula": "Au8Ga2Sn", "space_group": "C2/m", "property": "orbital make-up of the electronic states", "method": {"name": "r²SCAN, with Löwdin's projections of the states", "program": "our DFT code", "known_error": "In our tests on 61 crystals, our DFT code and VASP agreed within 0.05 eV on a centre and 1 point on a share nine times in ten, but another choice of orbitals often changes a share by 10 to 60% of itself, and typically moves a centre by 0.1 eV, or by 0.3 for an early metal's d and 0.7 for a metal's p."}, "notes": ["Our DFT code projects the states on free atoms' orbitals, made orthogonal by Löwdin's method, and our own script averages over energy, so counts and shares are approximate.", "A shell's centre is the mean energy of the middle 80% of its filled states, over all its element's atoms, and its marks are the means around their 10% and 90% points. Its count includes its share of the bonds, so a formally empty shell has one too.", "Energies are from the Fermi level, and states are counted down to −12 eV, or −17 for Ga 4s, Ga 4p, Sn 5s and Sn 5p. A shell may have gaps between its marks, so its centre is a mean and needn't be a level. Weight in a distant band can pull a mark far out, and the centre too.", "Densities of states are of both spins, and are converged to about 5%, except beside narrow peaks and in dips. Those at the Fermi level are averaged over about 0.1 eV, so beside a steep edge they take in its tail.", "The rest of the states lies in shells that aren't named, such as most elements' outer s, or in no orbital, as between the atoms. Most metals' empty p shells aren't projected on, so their neighbours' counts and shares take in part of that weight.", "These states are calculated without spin–orbit coupling, which would split Au 5d and Sn 5p."], "caution": "The crystal's structure or ground state is in some doubt; see the notes after the results.", "values": {"filled_shells": {"Au 5d": {"electrons_per_atom": 9.7, "centre_eV": -4.58, "lower_mark_eV": -6.3, "upper_mark_eV": -2.9}, "Ga 4s": {"electrons_per_atom": 1.4, "centre_eV": -6.55, "lower_mark_eV": -9.4, "upper_mark_eV": -1.1}, "Ga 4p": {"electrons_per_atom": 2.2, "centre_eV": -4.14, "lower_mark_eV": -7.7, "upper_mark_eV": -0.7}, "Sn 5s": {"electrons_per_atom": 1.7, "centre_eV": -7.36, "lower_mark_eV": -9.9, "upper_mark_eV": -1.4}, "Sn 5p": {"electrons_per_atom": 2.7, "centre_eV": -3.86, "lower_mark_eV": -7.0, "upper_mark_eV": -0.6}}, "states_at_the_fermi_level_per_eV_per_atom": 0.35, "mean_states_per_eV_per_atom_in_ranges_from_the_fermi_level": {"−1.5 to 0 eV": 0.32, "−0.3 to 0 eV": 0.32, "0 to 0.3 eV": 0.33, "0 to 1.5 eV": 0.31}, "shares_at_the_fermi_level_percent": {"Ga 4p": 22, "Au 5d": 22, "Sn 5p": 12, "Ga 4s": 7, "Sn 5s": 4, "the rest": 33}, "states_at_the_fermi_level_per_eV_per_atom_of_its_element": {"Au 5d": 0.11, "Ga 4s": 0.14, "Ga 4p": 0.43, "Sn 5s": 0.16, "Sn 5p": 0.46}}, "structure": {"cell": {"a": 17.792, "b": 3.626, "c": 6.766, "beta": 77.03}, "sites": [["Au", "4i", 0.0665, 0, 0.3452], ["Au", "4i", 0.1692, 0, 0.9774], ["Au", "4i", 0.3096, 0, 0.6869], ["Au", "4i", 0.44, 0, 0.3188], ["Ga", "4i", 0.2967, 0, 0.3083], ["Sn", "2a", 0, 0, 0]], "relaxed_in": "r²SCAN", "starting_structure": "a calculated one from the Alexandria database"}, "ground_state": {"method": "r²SCAN", "program": "our DFT code", "energy_above_hull_meV_per_atom": 34, "magnetic_order": "none"}, "notes_on_the_results": {"notes": ["Within 1.5 eV of the Fermi level the density of states, per eV and atom and averaged over about 0.1 eV, is highest (0.35) at +0.05 eV. Within 1.5 eV of the Fermi level it is lowest (0.29) at +0.30 eV.", "The remaining notes are on the crystal's structure and ground state.", "The crystal's relaxation moved far from the starting structure."]}, "run_times": {"this_property": ["Our DFT code, r²SCAN single point with density of states (11 atoms, 600 k-points, 3,610-point k-mesh for the density of states): 1.9 min on 16 vCPUs (AMD EPYC)."]}}